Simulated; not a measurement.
{"formula": "Ni3Rh2Ir2", "space_group": "C2/m", "property": "relaxed structure and formation energy", "method": {"name": "r²SCAN", "program": "dft", "known_error": "On magnetic metals in our tests, it missed measured formation enthalpies by 0.08 eV per atom and volumes by 2% on average. Its competing phases and elements may have used any of our builds. Put on one zero, their energies agreed within 0.13 meV per atom in nine of ten, but about one magnetic run in fifty ended in another state."}, "notes": ["A learned potential took the relaxation's first steps, and DFT finished it. No distortion of lower symmetry was looked for, except any that an order of spins or orbitals brings, so the crystal may be unstable against one.", "The values with spin–orbit coupling rest on a further run, with no atom moved and the spins started along c. All the others leave it out.", "The hull is built from a list of measured and predicted phases of these elements, in the same method. Most of those were relaxed by a learned potential and then loosely by DFT, which in a few left the potential's cell as it was.", "In our tests the cohesive energies of 22 transition metals missed by 0.4 eV per atom on average, and a compound carries its elements' errors in proportion.", "The states at the Fermi level are averaged over about 0.1 eV.", "A label such as Ni1 counts that element's sites, in the structure's order.", "The formation energy is relative to ferromagnetic fcc Ni, fcc Rh and fcc Ir.", "Our list of phases has no other structure of this formula, so none was compared.", "r²SCAN can give a metal moments that are too large, or that the real one lacks, and can choose the wrong order."], "structure": {"cell": {"a": 8.321, "b": 3.66, "c": 5.845, "beta": 97.16}, "sites": [["Ni", "2a", 0, 0, 0], ["Ni", "4i", 0.1444, 0, 0.431], ["Rh", "4i", 0.4305, 0, 0.2855], ["Ir", "4i", 0.2845, 0, 0.8495]], "relaxed_in": "r²SCAN", "before_relaxation": {"source": "a calculated one from the Alexandria database", "space_group": "C2/m", "cell": {"a": 8.392, "b": 3.698, "c": 5.892, "beta": 97.05}, "sites": [["Ni", "2a", 0, 0, 0], ["Ni", "4i", 0.1436, 0, 0.4304], ["Rh", "4i", 0.4291, 0, 0.2858], ["Ir", "4i", 0.2857, 0, 0.8505]]}}, "values": {"formation_energy_eV_per_atom": 0.019, "energy_above_hull_meV_per_atom": 36, "cohesive_energy_eV_per_atom": 5.56, "band_gap_eV": 0.0, "states_at_fermi_level_per_eV_per_atom": 1.1, "unenhanced_sommerfeld_coefficient_mJ_per_K2_per_mol_of_atoms": 2.6, "density_g_per_cm3": 14.41, "volume_Å3_per_atom": 12.62, "magnetic_order": "ferromagnetic", "kind_of_order_is_decided_in_this_method": true, "net_moment_μB_per_formula_unit": 2.75, "formation_energy_with_spin_orbit_eV_per_atom": 0.01, "band_gap_with_spin_orbit_eV": 0.0, "states_at_fermi_level_with_spin_orbit_per_eV_per_atom": 1.14, "dimensions_of_bonding": 3, "is_polar": false, "nearest_neighbours_Å": {"Ni–Ir": 2.57, "Ni–Rh": 2.59}, "neighbours": {"Ni1": "4 Rh at 2.59 Å, 6 Ir (2 at 2.63 and 4 at 2.64 Å) and 2 Ni at 2.65 Å [cuboctahedron]", "Ni2": "3 Ir (2 at 2.57 and 1 at 2.58 Å), 4 Ni (2 at 2.60, 1 at 2.63 and 1 at 2.65 Å) and 5 Rh (2 at 2.60, 2 at 2.62 and 1 at 2.63 Å) [cuboctahedron]", "Rh": "7 Ni at 2.59 to 2.63 Å, 4 Ir (1 at 2.59, 2 at 2.61 and 1 at 2.68 Å) and 1 Rh at 2.63 Å [cuboctahedron]", "Ir": "6 Ni at 2.57 to 2.64 Å, 4 Rh (1 at 2.59, 2 at 2.61 and 1 at 2.68 Å) and 2 Ir at 2.65 Å [cuboctahedron]"}, "lowest_mixture_of_other_formulas": [{"formula": "Rh2Ir", "space_group": "Immm", "share_of_atoms": 0.429, "formation_energy_eV_per_atom": -0.025, "structure_is_from": "Alexandria"}, {"formula": "NiIr", "space_group": "I4_1/amd", "share_of_atoms": 0.286, "formation_energy_eV_per_atom": -0.021, "structure_is_from": "Alexandria"}, {"formula": "Ni", "share_of_atoms": 0.286}], "energy_above_that_mixture_meV_per_atom": 36}, "run_times": {"relaxation_and_ground_state": ["The learned potential PET-OMat, first guess at the structure, which DFT may not use (7 atoms): 6 s on 4 vCPUs (Intel Xeon).", "r²SCAN single point, 3 runs (7 atoms): from 6 s (108 k-points, spin-polarised) to 24 s (484 k-points, spin-polarised, light settings) on 4 vCPUs (AMD EPYC), summing to 43 s.", "r²SCAN single point, 36 runs (spin-polarised): from 9 s (14 atoms, 288 k-points, light settings) to 35 s (14 atoms, 648 k-points) on 16 vCPUs (AMD EPYC), summing to 11 min.", "r²SCAN relaxation, 3 runs (spin-polarised, 5 steps): from 18 s (7 atoms, 400 k-points) to 24 s (14 atoms, 240 k-points) on 16 vCPUs (AMD EPYC), summing to 66 s.", "r²SCAN single point (7 atoms, 576 k-points, spin-polarised, light settings): 21 s on 16 vCPUs (AMD EPYC).", "r²SCAN single point with band energies (7 atoms, 1,296 k-points, bands at 644 k-points, spin-polarised): 33 s on 16 vCPUs (AMD EPYC).", "r²SCAN single point with density of states (7 atoms, 225 k-points, 1,800-point k-mesh for the density of states, spin-polarised): 18 s on 16 vCPUs (AMD EPYC).", "r²SCAN+SOC single point with density of states (7 atoms, 225 k-points, 1,800-point k-mesh for the density of states): 42 s on 16 vCPUs (AMD EPYC).", "Together these used 3.8 vCPU-hours."]}}